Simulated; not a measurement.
{"formula": "Ag2HgGeTe2S2", "space_group": "C2", "property": "point defect", "of": {"defect": "F on Te's site"}, "method": {"name": "HSE06 supercell at one k-point, with the atoms held where r²SCAN+rVV10 left them after a search in PBEsol, and corrected for its size", "program": "VASP 6.6.1, with our DFT code for the band gap and the permittivities, and pydefect 0.10.1 for the correction", "known_error": "Twenty donors' levels were 0.13 eV from measured ones on average, but the eight deeper than 0.1 eV were 0.3 off and the worst 1.2."}, "notes": ["Charges from +1 to −1 were calculated, in a supercell of 48 atoms whose images lie 11.2 Å apart. There, at one mean-value k-point, away from Γ, VASP relaxed eleven defect structures with PBEsol, and then, with r²SCAN+rVV10, the best at each charge that the defect held. A relaxation stops, often at its first step in the second functional, once it is predicted to gain under 4 meV more in the first or 8 meV in the second, and that gain is counted. One that runs out of steps may have up to 50 meV left. The size correction (after Kumagai and Oba) uses a static permittivity of 12.4 to 16.5 by axis, from our DFT code's perturbation theory with r²SCAN. That functional gives this crystal a direct gap of only 0.45 eV, so the permittivity is a rough one, from a coarse k-mesh that avoids the points of high symmetry.", "Only the nearest neighbours are listed, so longer bonds may be left out.", "A shallow level's depth isn't the hybrid's own, since the model takes its mass and permittivity from the study in r²SCAN.", "The remaining notes are on the crystal's structure and ground state.", "r²SCAN+rVV10 puts Cu's and Ag's filled d levels too high, so such a compound's gap is typically 0.6 to 1.1 eV too narrow, and can close.", "With spin–orbit coupling a gap in r²SCAN+rVV10 is usually too narrow, so it needn't be nearer the real one than the gap without."], "caution": "Some of these results are doubtful; see the notes after them.", "structure": {"cell": {"a": 13.286, "b": 5.929, "c": 5.912, "beta": 114.69}, "sites": [["Ag", "4c", 0.245, 0, 0.3191], ["Hg", "2a", 0, 0.4226, 0], ["Ge", "2b", 0, 0.9197, 0.5], ["Te", "4c", 0.139, 0.1829, 0.8427], ["S", "4c", 0.1063, 0.7268, 0.3582]], "relaxed_in": "r²SCAN+rVV10", "starting_structure": "a calculated one from the Open Quantum Materials Database"}, "values": {"host_band_gap_eV": 0.86, "stable_charges": [1, 0], "transition_levels": [{"charges": "+1/0", "above_valence_band_eV": 0.86, "below_conduction_band_eV": 0.0, "kind": "shallow donor"}]}, "ground_state": {"method": "r²SCAN+rVV10", "program": "our DFT code", "energy_above_hull_meV_per_atom": 47, "magnetic_order": "none"}, "notes_on_the_results": {"notes": ["VASP then ran HSE06 on three of the defect's structures and on the perfect cell, with the atoms held. Those are the states that were stable in r²SCAN or might become so, and the hybrid hasn't tested any other charge. The valence-band top is the perfect cell's highest level, moved by r²SCAN's step from its k-point to the true top, and the gap of 0.9 eV is HSE06's by our DFT code. These values leave out spin–orbit coupling, which narrows the ground state's gap by 0.11 eV.", "As the Fermi level rises through the gap, the defect's charge goes from +1 to 0. (+1/0) is shallow: no deeper state of its electron was found, and a hydrogen-like model with a calculated band mass of 0.13 free-electron masses binds it by under 0.01 eV. No negative state was found to be stable in the gap (though the crossing (+1/−1) lies only 0.33 eV inside the conduction band).", "Counting from the valence-band top, the study from r²SCAN+rVV10's energies, in the same gap, has (+1/0) shallow, under 0.01 eV from the conduction-band bottom by a hydrogen-like model.", "At a charge of +1, it has 1 Ge at 1.78 Å, where Te had 1 Ge at 2.61 Å, 1 Hg at 2.78 Å and 2 Ag at 2.79 to 2.84 Å (of which 2 Ag are now 3.70 to 3.81 Å away and 1 Hg is now 3.89 Å away), and lies 1.0 Å off the site, and one Hg atom has moved 0.7 Å away from the defect's site.", "In HSE06 some of the charge is in a band at a charge of 0, so that state is left out.", "These further numbers aren't settled. A state at a charge of 0 isn't counted, since some of the charge is in a band. If it is counted, then by HSE06's own states, at +1, 0 and −1, (+1/0) lies 0.66 eV inside the conduction band. The energy of so spread an electron depends on the cell. At its one k-point, the perfect crystal's lowest empty level lies 0.89 eV above the conduction-band bottom, and the electron gains up to 0.10 eV by exchange with itself."]}, "run_times": {"this_property": ["Our DFT code, r²SCAN single point, 2 runs (8 atoms): 6 s (48 k-points) and 11 s (200 k-points) on 4 vCPUs.", "Our DFT code, r²SCAN single point with band energies, 4 runs (8 atoms): from 11 s (120 k-points, bands at 10 k-points) to 35 s (120 k-points, bands at 179 k-points) on 4 vCPUs (Intel Xeon), summing to 83 s.", "Our DFT code, HSE06 single point with band energies (8 atoms, 75 k-points, bands at 3 k-points): 81 s on 16 vCPUs (AMD EPYC).", "Our DFT code, HSE06 single point (8 atoms, 75 k-points): 70 s on 16 vCPUs (AMD EPYC).", "Our DFT code, r²SCAN DFPT permittivity and Born charges with their ground state (8 atoms, 42 k-points): 4.3 min on 4 vCPUs (Intel Xeon 6975P-C).", "Our DFT code, r²SCAN DFPT Γ-point phonons with their ground state (8 atoms, 42 k-points): 33 min on 4 vCPUs (Intel Xeon 6975P-C).", "pydefect, finite-size charge corrections, 12 runs: 2 to 4 s each on 4 vCPUs (AMD EPYC), summing to 36 s.", "Its runs, timed or not, include those on the perfect crystal, and the semilocal search for the defect's structures."]}}